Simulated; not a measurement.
{"formula": "CsBeInI4", "space_group": "P2_1/m", "property": "Bader charges", "method": {"name": "r²SCAN+rVV10, with Bader's analysis of the density", "program": "our DFT code", "known_error": "In our tests on over 100 crystals, our DFT code's and VASP's mean charges of an element differed by 0.01 e in the median, and by about 0.3 e at most, in perchlorates, where our DFT code's match a calculation with all the electrons."}, "notes": ["A Bader charge is not an oxidation state: in a salt it's usually smaller, and in an alloy it also counts how the atoms share the space.", "Our own script averages the atoms' charges, and gives any maximum of the density on a bond between two like atoms of a non-metal or metalloid to those atoms.", "The values leave out spin–orbit coupling.", "The remaining notes are on the crystal's structure and ground state.", "The gap of a halide in r²SCAN+rVV10 is typically 25 to 35% too narrow, by our tests.", "With spin–orbit coupling a gap in r²SCAN+rVV10 is usually too narrow, so it needn't be nearer the real one than the gap without."], "structure": {"cell": {"a": 7.003, "b": 7.842, "c": 10.342, "beta": 105.99}, "sites": [["Cs", "2e", 0.2334, 0.25, 0.4035], ["Be", "2e", 0.1233, 0.25, 0.7892], ["In", "2e", 0.6638, 0.25, 0.9682], ["I", "2e", 0.166, 0.25, 0.0308], ["I", "2e", 0.7772, 0.25, 0.6639], ["I", "4f", 0.2804, -0.0027, 0.7336]], "relaxed_in": "r²SCAN+rVV10", "starting_structure": "a calculated one from the Alexandria database"}, "values": {"mean_charges_e": {"Cs": 0.83, "Be": 1.62, "In": 0.68, "I": -0.78}, "mean_basin_volumes_Å3": {"Cs": 40.4, "Be": 2.6, "In": 31.1, "I": 49.7}}, "ground_state": {"method": "r²SCAN+rVV10", "program": "our DFT code", "energy_above_hull_meV_per_atom": 4, "magnetic_order": "none"}, "run_times": {"this_property": ["Our DFT code, r²SCAN+rVV10 single point with Bader charges (14 atoms, 72 k-points): 34 s on 16 vCPUs (Intel Xeon)."]}}